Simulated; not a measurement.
{"formula": "Cu2CdGeTe2S2", "space_group": "C2", "property": "spin–orbit splittings at the band edges", "method": {"name": "r²SCAN with spin–orbit coupling", "program": "dft", "known_error": "In our tests on 11 semiconductors with no atom heavier than tellurium, r²SCAN's split-off energies were typically 5% under the measured ones (in Carrier and Wei, arXiv:cond-mat/0403409), while its gaps are usually too narrow, and its spin splittings have had only one test against measurement (Sakano et al., arXiv:1205.3005)."}, "notes": ["The bands, and so the gap, were made self-consistent with spin–orbit coupling, with no atom moved.", "Coordinates of k are in the reciprocal axes of the conventional cell.", "The remaining notes are on the crystal's structure and ground state.", "The ground state's two gaps alone don't show whether spin–orbit coupling has inverted the bands.", "r²SCAN puts Cu's and Ag's filled d levels too high, so such a compound's gap is typically 0.6 to 1.1 eV too narrow, and can close."], "caution": "Some of these results are doubtful; see the notes after them.", "structure": {"cell": {"a": 12.505, "b": 5.831, "c": 5.839, "beta": 116.08}, "sites": [["Cu", "4c", 0.2502, 0, 0.3031], ["Cd", "2a", 0, 0.479, 0], ["Ge", "2b", 0, 0.0397, 0.5], ["Te", "4c", 0.142, 0.7794, 0.8721], ["S", "4c", 0.1306, 0.2427, 0.3984]], "relaxed_in": "r²SCAN", "starting_structure": "a calculated one from the Open Quantum Materials Database"}, "values": {"r²SCAN_gap_without_the_coupling_eV": 0.41, "r²SCAN_gap_with_the_coupling_eV": 0.36, "valence_top_at": "near k = (0, 0, 0.01)", "conduction_bottom_at": "near k = (0.02, 0, 0)", "valence_split_off_energy_eV": 0.2, "valence_spin_splitting_meV": 26, "valence_spin_splitting_coefficient_α_eV_Å": 1.1, "conduction_spin_splitting_meV": 22, "conduction_spin_splitting_coefficient_α_eV_Å": 0.97}, "ground_state": {"method": "r²SCAN", "program": "dft", "energy_above_hull_meV_per_atom": 41, "magnetic_order": "none"}, "notes_on_the_results": {"notes": ["In so narrow a gap the coupling may have inverted the bands, which this calculation doesn't check.", "r²SCAN's gap with the coupling, 0.36 eV, is well under HSE06's with spin–orbit coupling, 0.96, which can make the spin splittings many times too large.", "Without the coupling, the valence edge at Γ has three levels within 169 meV. With it, the second pair of levels there lies 100 meV lower than the first, and the third 288 meV lower. That fits one threefold level which the crystal field has split, with a split-off energy of 204 meV, though the levels' orbitals weren't examined.", "Without the coupling, the conduction edge isn't a threefold level that lies clear of the other bands, so it gets no split-off energy.", "Spins at the valence edge: the band's two branches lie 26 meV apart. The edge lies 0.012 Å⁻¹ from Γ, where time reversal makes them meet, and 7.2 meV higher than the band there. Near Γ they part by 2αk, with a linear coefficient α of 1.15 eV Å roughly along [1 0 3], 0.23 roughly along [1 0 −1], and next to nothing at right angles to both. The spins keep mostly to one axis, roughly along [1 0 −3]. Their component along it makes up 99% of their squared length, with each direction of k weighted by its splitting squared. By the same measure, Rashba's pattern makes up 58%.", "Spins at the conduction edge: the band's two branches lie 22 meV apart. The edge lies 0.012 Å⁻¹ from Γ, where time reversal makes them meet, and 3.9 meV lower than the band there. Near Γ they part by 2αk, with a linear coefficient α of 0.97 eV Å roughly along [1 0 1], 0.61 roughly along [0 0 1], and next to nothing at right angles to both. The spins circle round the point at right angles to k, in Rashba's pattern. Their component along any one axis makes up at most 73% of their squared length, with each direction of k weighted by its splitting squared. By the same measure, Rashba's pattern makes up 95%."]}, "run_times": {"this_property": ["r²SCAN+SOC single point with band energies (8 atoms, 75 k-points, with a search for the band edges over many further k-points): 34 s on 16 vCPUs (AMD EPYC)."]}}